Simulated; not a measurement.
{"formula": "VNi14Zn", "space_group": "P4/mmm", "property": "magnetic ground state among collinear orders", "method": {"name": "r²SCAN", "program": "dft", "known_error": "On metals of V to Ni other than oxides and halides in our tests, it told rightly whether a magnet has a net moment or is an antiferromagnet in 82 of 96, made strong magnets' net moments 14% too large on average, and gave moments to 13 of 22 that have no magnetic order. Its competing phases and elements may have used any of our builds. Put on one zero, their energies agreed within 0.13 meV per atom in nine of ten, but about one magnetic run in fifty ended in another state."}, "notes": ["The moments are spins alone, and a site's is that within a sphere whose radius is about 0.4 of its atom's shortest bond.", "A label such as Ni1 counts that element's sites, in the structure's order.", "Moments that are too large can reverse the polarisation's sign, as they do in iron.", "In our tests r²SCAN made most magnetic metals' net moments too large, a few by over half. A weak moment can be several times too large, and even a large one may not be real."], "caution": "Some of these results are doubtful; see the notes after them.", "structure": {"cell": {"a": 4.958, "c": 6.99}, "sites": [["V", "1a", 0, 0, 0], ["Ni", "1b", 0, 0, 0.5], ["Ni", "1d", 0.5, 0.5, 0.5], ["Ni", "2e", 0, 0.5, 0.5], ["Ni", "2f", 0, 0.5, 0], ["Ni", "8r", 0.2483, 0.2483, 0.253], ["Zn", "1c", 0.5, 0.5, 0]], "relaxed_in": "r²SCAN", "starting_structure": "a calculated one from the Alexandria database"}, "values": {"magnetic_order": "ferrimagnetic", "kind_of_order_is_decided_in_this_method": true, "net_moment_μB_per_formula_unit": 7.04, "magnetisation_T": 0.48, "site_moments_μB": {"V": -0.63, "Ni1": 0.99, "Ni2": 0.78, "Ni3": 0.75, "Ni4": 0.34, "Ni5": 0.57}, "spin_polarisation_at_fermi_level_percent": -71, "list_of_orders": [{"order": "the ground state's order (spins opposed in all of the Ni5–V pairs at 2.48 Å)", "energy_meV_per_magnetic_atom": 0}, {"order": "no moments", "energy_meV_per_magnetic_atom": 57}]}, "ground_state": {"method": "r²SCAN", "program": "dft", "energy_above_hull_meV_per_atom": 37}, "notes_on_the_results": {"notes": ["By their coarse meshes of k-points, the list's energies can be several meV off.", "The polarisation is averaged over about 0.1 eV, and is negative since it favours the minority spin.", "Spins are parallel out to 2.46 Å, and opposed in all of the Ni5–V pairs at 2.48 Å and in none of the Ni5–Ni5 pairs at 2.50 Å. That leaves out the Ni atoms with smaller moments.", "This is the lowest state found from 72 collinear starts. The list's distances and energies, per magnetic atom, are from rougher runs with fewer k-points, on the structure relaxed from parallel spins. Some spins of a parallel start turned over by themselves, so there is no relaxed parallel state to compare with. The atoms that count as magnetic here are all of the V and 6/7 of the Ni."]}}